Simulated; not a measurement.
{"material": "amorphous Ti₀.₆Tb₀.₄O₁.₈ on GaN", "family": "amorphous insulators on GaN and silicon carbide", "design": {"channel": "GaN", "host": "Ti", "guest": "Tb", "share": 0.4, "nitrogen": 0}, "what": "one periodic stack of amorphous Ti₀.₆Tb₀.₄O₁.₈ and GaN(0001), with two interfaces", "formula": "Ga120Tb16Ti24H18N120O81", "method": "Quenched from the melt with the learned potential PET-MAD, and partly relaxed in r²SCAN (our DFT code) with the channel's inner planes held. The barriers use this stack's line-up, HSE06 edges for the channel, and dielectric-dependent PBE0 edges for the vibrating glass. The channel is two mirrored halves, whose backs are capped with hydrogen and face each other across a gap.", "check_against_measurements": {"summary": "Barriers for holes were compared with 18 photoemission values from three groups, mostly of simple oxides on GaN. A change of insulator within one group's values was 0.63 eV off, against 1.03 eV for predicting no change, but among the metal oxides alone it was hardly better than predicting no change. Barriers for electrons failed the same check (1.6 eV off, no better than no change), and oxynitrides, the interface's own dipole and the other properties are unchecked.", "properties": {"barrier for holes": {"bar": "missed, with an error in a change of 0.63 eV, where 0.5 was allowed and predicting no change gives 1.03", "least_change_taken_as_resolved": "0.65 eV"}}, "failed": {"barrier for electrons": "an error in a change of 1.63 eV, against a bar of 0.50 and 1.60 for predicting no change"}}, "known_limit": "Against 12 measured cases on GaN and SiC, ten of this method's conduction edges were within about 0.8 eV, as often high as low. MgO's was about 3 eV too low, and that of an oxide of Al and Ti 1.5 eV too high. So a change in the barrier for electrons between insulators was no better than predicting none. Where our DFT code holds a lanthanide's 4f shell in the core, it uses pslibrary's PAW files with an added f projector. That projector was set by agreement with VASP, so a repeat in VASP isn't wholly independent.", "caveats": ["The learned potential treated Tb as Y. DFT has Tb with its 4f shell in the core, so the edges leave out any 4f levels.", "By our own rule, a cell is partly crystallised if its cations' strongest Bragg peak is over half a perfect crystal's. Glassy ones have 0.15 to 0.4 of it, and some lie between.", "The hybrid's gaps of these glasses can miss those of real films by about 2 eV either way. Silica's is 9.9 eV against a measured 8.9 (Afanas'ev and Stesmans, 2000), and MgO's barriers on GaN are 2.3 eV for holes and 0.1 for electrons, against a measured 1.2 and 2.8 (Supardan and colleagues, 2019)."], "against_photoemission": "This very pair wasn't compared. In the check's TiO₂ on GaN, the insulator's conduction edge over the channel's valence edge is 0.53 eV above one group's measured value, and the barrier for holes is 0.34 eV above one group's measured value. This design may miss by another amount.", "quench_ps": 13.8, "partly_crystallised": false, "strongest_bragg_peak_of_the_cations": 0.25, "barriers_ev": {"electrons": 1.028, "holes": 0.964}, "r2scan_gap_at_one_k_point_ev": 2.308, "largest_force_left_ev_angstrom": 0.202, "structure_from_learned_potential": {"lattice_angstrom": [[9.567, 5.524, 0.0], [-9.567, 5.524, 0.0], [0.0, 0.0, 46.684]], "sites_fractional": [["Ga", 0.0018, 0.5028, 0.6039], ["Ga", 0.1569, 0.8332, 0.6006], ["Ga", 0.9967, 0.0013, 0.5993], ["Ga", 0.1653, 0.3346, 0.6013], ["Ga", 0.3309, 0.667, 0.6007], ["Ga", 0.3305, 0.1717, 0.5977], ["Ga", 0.5002, 0.5018, 0.6], ["Ga", 0.6642, 0.8383, 0.6005], ["Ga", 0.4968, 0.0028, 0.6011], ["Ga", 0.6664, 0.3374, 0.6015], ["Ga", 0.8309, 0.6676, 0.6022], ["Ga", 0.8285, 0.1707, 0.601], ["N", 0.1645, 0.669, 0.588], ["N", 0.3292, 0.0008, 0.5876], ["N", 0.1612, 0.1683, 0.5861], ["N", 0.3318, 0.4998, 0.5871], ["N", 0.4958, 0.835, 0.5873], ["N", 0.5009, 0.3369, 0.5863], ["N", 0.6652, 0.6705, 0.588], ["N", 0.8302, 0.004, 0.5872], ["N", 0.6621, 0.1678, 0.587], ["N", 0.8375, 0.5052, 0.5881], ["N", 0.9926, 0.8339, 0.5861], ["N", 0.9993, 0.336, 0.5881], ["Ga", 0.1657, 0.6663, 0.546], ["Ga", 0.3329, 0.9994, 0.5455], ["Ga", 0.1654, 0.1671, 0.5447], ["Ga", 0.333, 0.4996, 0.5454], ["Ga", 0.4993, 0.8335, 0.5455], ["Ga", 0.5012, 0.3343, 0.5449], ["Ga", 0.6672, 0.6673, 0.5457], ["Ga", 0.8329, 0.0007, 0.5454], ["Ga", 0.6661, 0.1669, 0.5455], ["Ga", 0.8348, 0.5011, 0.5462], ["Ga", 0.9987, 0.8329, 0.545], ["Ga", 1.0, 0.3341, 0.546], ["N", 0.0, 0.5, 0.5317], ["N", 0.1667, 0.8333, 0.5317], ["N", 0.0, 0.0, 0.5317], ["N", 0.1667, 0.3333, 0.5317], ["N", 0.3333, 0.6667, 0.5317], ["N", 0.3333, 0.1667, 0.5317], ["N", 0.5, 0.5, 0.5317], ["N", 0.6667, 0.8333, 0.5317], ["N", 0.5, 0.0, 0.5317], ["N", 0.6667, 0.3333, 0.5317], ["N", 0.8333, 0.6667, 0.5317], ["N", 0.8333, 0.1667, 0.5317], ["Ga", 0.0, 0.5, 0.4897], ["Ga", 0.1667, 0.8333, 0.4897], ["Ga", 0.0, 0.0, 0.4897], ["Ga", 0.1667, 0.3333, 0.4897], ["Ga", 0.3333, 0.6667, 0.4897], ["Ga", 0.3333, 0.1667, 0.4897], ["Ga", 0.5, 0.5, 0.4897], ["Ga", 0.6667, 0.8333, 0.4897], ["Ga", 0.5, 0.0, 0.4897], ["Ga", 0.6667, 0.3333, 0.4897], ["Ga", 0.8333, 0.6667, 0.4897], ["Ga", 0.8333, 0.1667, 0.4897], ["N", 0.1667, 0.6667, 0.476], ["N", 0.3333, 1.0, 0.476], ["N", 0.1667, 0.1667, 0.476], ["N", 0.3333, 0.5, 0.476], ["N", 0.5, 0.8333, 0.476], ["N", 0.5, 0.3333, 0.476], ["N", 0.6667, 0.6667, 0.476], ["N", 0.8333, 1.0, 0.476], ["N", 0.6667, 0.1667, 0.476], ["N", 0.8333, 0.5, 0.476], ["N", 0.0, 0.8333, 0.476], ["N", 1.0, 0.3333, 0.476], ["Ga", 0.1667, 0.6667, 0.4341], ["Ga", 0.3333, 1.0, 0.4341], ["Ga", 0.1667, 0.1667, 0.4341], ["Ga", 0.3333, 0.5, 0.4341], ["Ga", 0.5, 0.8333, 0.4341], ["Ga", 0.5, 0.3333, 0.4341], ["Ga", 0.6667, 0.6667, 0.4341], ["Ga", 0.8333, 1.0, 0.4341], ["Ga", 0.6667, 0.1667, 0.4341], ["Ga", 0.8333, 0.5, 0.4341], ["Ga", 0.0, 0.8333, 0.4341], ["Ga", 1.0, 0.3333, 0.4341], ["N", 0.0, 0.5, 0.4204], ["N", 0.1667, 0.8333, 0.4204], ["N", 0.0, 0.0, 0.4204], ["N", 0.1667, 0.3333, 0.4204], ["N", 0.3333, 0.6667, 0.4204], ["N", 0.3333, 0.1667, 0.4204], ["N", 0.5, 0.5, 0.4204], ["N", 0.6667, 0.8333, 0.4204], ["N", 0.5, 0.0, 0.4204], ["N", 0.6667, 0.3333, 0.4204], ["N", 0.8333, 0.6667, 0.4204], ["N", 0.8333, 0.1667, 0.4204], ["Ga", 0.0, 0.5, 0.3785], ["Ga", 0.1667, 0.8333, 0.3785], ["Ga", 0.0, 0.0, 0.3785], ["Ga", 0.1667, 0.3333, 0.3785], ["Ga", 0.3333, 0.6667, 0.3785], ["Ga", 0.3333, 0.1667, 0.3785], ["Ga", 0.5, 0.5, 0.3785], ["Ga", 0.6667, 0.8333, 0.3785], ["Ga", 0.5, 0.0, 0.3785], ["Ga", 0.6667, 0.3333, 0.3785], ["Ga", 0.8333, 0.6667, 0.3785], ["Ga", 0.8333, 0.1667, 0.3785], ["N", 0.1667, 0.6667, 0.3648], ["N", 0.3333, 1.0, 0.3648], ["N", 0.1667, 0.1667, 0.3648], ["N", 0.3333, 0.5, 0.3648], ["N", 0.5, 0.8333, 0.3648], ["N", 0.5, 0.3333, 0.3648], ["N", 0.6667, 0.6667, 0.3648], ["N", 0.8333, 1.0, 0.3648], ["N", 0.6667, 0.1667, 0.3648], ["N", 0.8333, 0.5, 0.3648], ["N", 0.0, 0.8333, 0.3648], ["N", 1.0, 0.3333, 0.3648], ["H", 0.3333, 1.0, 0.3429], ["H", 0.1667, 0.1667, 0.3429], ["H", 0.3333, 0.5, 0.3429], ["H", 0.5, 0.8333, 0.3429], ["H", 0.6667, 0.6667, 0.3429], ["H", 0.6667, 0.1667, 0.3429], ["H", 0.8333, 0.5, 0.3429], ["H", 0.0, 0.8333, 0.3429], ["H", 1.0, 0.3333, 0.3429], ["Ga", 0.9967, 0.5016, 0.9994], ["Ga", 0.1656, 0.8367, 0.0005], ["Ga", 0.0023, 0.0053, 0.9996], ["Ga", 0.167, 0.3362, 0.002], ["Ga", 0.3295, 0.6647, 0.0011], ["Ga", 0.333, 0.1703, 0.001], ["Ga", 0.4984, 0.5055, 0.9993], ["Ga", 0.6706, 0.8332, 0.9983], ["Ga", 0.4962, 0.0006, 0.0001], ["Ga", 0.6652, 0.3375, 0.9979], ["Ga", 0.8335, 0.6666, 0.0002], ["Ga", 0.8339, 0.1691, 0.0002], ["N", 0.1632, 0.6681, 0.0135], ["N", 0.3329, 0.003, 0.0148], ["N", 0.1664, 0.169, 0.0142], ["N", 0.3323, 0.5012, 0.0151], ["N", 0.5008, 0.8339, 0.0121], ["N", 0.5003, 0.3378, 0.0131], ["N", 0.6675, 0.6675, 0.0138], ["N", 0.8331, 0.002, 0.0132], ["N", 0.6659, 0.1689, 0.0124], ["N", 0.8319, 0.4993, 0.0136], ["N", 0.999, 0.8374, 0.0135], ["N", 0.9977, 0.3361, 0.014], ["Ga", 0.1659, 0.6667, 0.0555], ["Ga", 0.3335, 0.0004, 0.0559], ["Ga", 0.1666, 0.1665, 0.0559], ["Ga", 0.3339, 0.5001, 0.0562], ["Ga", 0.5008, 0.8336, 0.0549], ["Ga", 0.5007, 0.3344, 0.0551], ["Ga", 0.6668, 0.6667, 0.0553], ["Ga", 0.8332, 0.9999, 0.0552], ["Ga", 0.6667, 0.1675, 0.0549], ["Ga", 0.833, 0.4996, 0.0553], ["Ga", 0.9998, 0.834, 0.0554], ["Ga", 0.9995, 0.3339, 0.0557], ["N", 0.0, 0.5, 0.0693], ["N", 0.1667, 0.8333, 0.0693], ["N", 0.0, 0.0, 0.0693], ["N", 0.1667, 0.3333, 0.0693], ["N", 0.3333, 0.6667, 0.0693], ["N", 0.3333, 0.1667, 0.0693], ["N", 0.5, 0.5, 0.0693], ["N", 0.6667, 0.8333, 0.0693], ["N", 0.5, 0.0, 0.0693], ["N", 0.6667, 0.3333, 0.0693], ["N", 0.8333, 0.6667, 0.0693], ["N", 0.8333, 0.1667, 0.0693], ["Ga", 0.0, 0.5, 0.1113], ["Ga", 0.1667, 0.8333, 0.1113], ["Ga", 0.0, 0.0, 0.1113], ["Ga", 0.1667, 0.3333, 0.1113], ["Ga", 0.3333, 0.6667, 0.1113], ["Ga", 0.3333, 0.1667, 0.1113], ["Ga", 0.5, 0.5, 0.1113], ["Ga", 0.6667, 0.8333, 0.1113], ["Ga", 0.5, 0.0, 0.1113], ["Ga", 0.6667, 0.3333, 0.1113], ["Ga", 0.8333, 0.6667, 0.1113], ["Ga", 0.8333, 0.1667, 0.1113], ["N", 0.1667, 0.6667, 0.125], ["N", 0.3333, 1.0, 0.125], ["N", 0.1667, 0.1667, 0.125], ["N", 0.3333, 0.5, 0.125], ["N", 0.5, 0.8333, 0.125], ["N", 0.5, 0.3333, 0.125], ["N", 0.6667, 0.6667, 0.125], ["N", 0.8333, 1.0, 0.125], ["N", 0.6667, 0.1667, 0.125], ["N", 0.8333, 0.5, 0.125], ["N", 0.0, 0.8333, 0.125], ["N", 1.0, 0.3333, 0.125], ["Ga", 0.1667, 0.6667, 0.1669], ["Ga", 0.3333, 1.0, 0.1669], ["Ga", 0.1667, 0.1667, 0.1669], ["Ga", 0.3333, 0.5, 0.1669], ["Ga", 0.5, 0.8333, 0.1669], ["Ga", 0.5, 0.3333, 0.1669], ["Ga", 0.6667, 0.6667, 0.1669], ["Ga", 0.8333, 1.0, 0.1669], ["Ga", 0.6667, 0.1667, 0.1669], ["Ga", 0.8333, 0.5, 0.1669], ["Ga", 0.0, 0.8333, 0.1669], ["Ga", 1.0, 0.3333, 0.1669], ["N", 0.0, 0.5, 0.1806], ["N", 0.1667, 0.8333, 0.1806], ["N", 0.0, 0.0, 0.1806], ["N", 0.1667, 0.3333, 0.1806], ["N", 0.3333, 0.6667, 0.1806], ["N", 0.3333, 0.1667, 0.1806], ["N", 0.5, 0.5, 0.1806], ["N", 0.6667, 0.8333, 0.1806], ["N", 0.5, 0.0, 0.1806], ["N", 0.6667, 0.3333, 0.1806], ["N", 0.8333, 0.6667, 0.1806], ["N", 0.8333, 0.1667, 0.1806], ["Ga", 0.0, 0.5, 0.2225], ["Ga", 0.1667, 0.8333, 0.2225], ["Ga", 0.0, 0.0, 0.2225], ["Ga", 0.1667, 0.3333, 0.2225], ["Ga", 0.3333, 0.6667, 0.2225], ["Ga", 0.3333, 0.1667, 0.2225], ["Ga", 0.5, 0.5, 0.2225], ["Ga", 0.6667, 0.8333, 0.2225], ["Ga", 0.5, 0.0, 0.2225], ["Ga", 0.6667, 0.3333, 0.2225], ["Ga", 0.8333, 0.6667, 0.2225], ["Ga", 0.8333, 0.1667, 0.2225], ["N", 0.1667, 0.6667, 0.2362], ["N", 0.3333, 1.0, 0.2362], ["N", 0.1667, 0.1667, 0.2362], ["N", 0.3333, 0.5, 0.2362], ["N", 0.5, 0.8333, 0.2362], ["N", 0.5, 0.3333, 0.2362], ["N", 0.6667, 0.6667, 0.2362], ["N", 0.8333, 1.0, 0.2362], ["N", 0.6667, 0.1667, 0.2362], ["N", 0.8333, 0.5, 0.2362], ["N", 0.0, 0.8333, 0.2362], ["N", 1.0, 0.3333, 0.2362], ["H", 0.3333, 1.0, 0.2581], ["H", 0.1667, 0.1667, 0.2581], ["H", 0.3333, 0.5, 0.2581], ["H", 0.5, 0.8333, 0.2581], ["H", 0.6667, 0.6667, 0.2581], ["H", 0.6667, 0.1667, 0.2581], ["H", 0.8333, 0.5, 0.2581], ["H", 0.0, 0.8333, 0.2581], ["H", 1.0, 0.3333, 0.2581], ["Tb", 0.7084, 0.6025, 0.7562], ["Ti", 0.7765, 0.9115, 0.778], ["O", 0.6915, 0.9255, 0.8508], ["O", 0.8314, 0.69, 0.6418], ["O", 0.8097, 0.8433, 0.6862], ["O", 0.9988, 0.5001, 0.9577], ["O", 0.2365, 0.9572, 0.9065], ["O", 0.0316, 0.3614, 0.6923], ["O", 0.6779, 0.4607, 0.8637], ["O", 0.6287, 0.2386, 0.6988], ["O", 0.6698, 0.3493, 0.9583], ["Ti", 0.3249, 0.0166, 0.9439], ["O", 0.3623, 0.9022, 0.856], ["Ti", 0.4008, 0.6547, 0.769], ["O", 0.2571, 0.5198, 0.7437], ["O", 0.3336, 0.1724, 0.9608], ["Ti", 0.6461, 0.5978, 0.8813], ["O", 0.9961, 0.0881, 0.712], ["O", 0.3192, 0.6369, 0.6397], ["O", 0.5669, 0.9159, 0.9131], ["O", 0.8155, 0.3453, 0.8393], ["O", 0.4773, 0.1686, 0.9151], ["Tb", 0.1017, 0.9589, 0.7338], ["O", 0.1277, 0.8485, 0.6387], ["O", 0.5927, 0.5824, 0.7145], ["Ti", 0.7336, 0.7897, 0.8349], ["O", 0.5148, 0.1812, 0.8597], ["Tb", 0.4904, 0.3694, 0.9322], ["Ti", 0.9531, 0.8463, 0.6612], ["O", 0.6966, 0.7802, 0.899], ["Ti", 0.0663, 0.4121, 0.7316], ["Ti", 0.1912, 0.5296, 0.6653], ["Ti", 0.5925, 0.2764, 0.779], ["O", 0.4543, 0.208, 0.8033], ["O", 0.7659, 0.7496, 0.7979], ["Ti", 0.715, 0.9707, 0.8901], ["O", 0.4433, 0.9556, 0.803], ["O", 0.3033, 0.256, 0.8946], ["Tb", 0.9108, 0.2613, 0.8032], ["Ti", 0.7083, 0.2987, 0.8705], ["O", 0.6932, 0.1778, 0.7879], ["O", 0.4832, 0.517, 0.9605], ["O", 0.9862, 0.667, 0.9107], ["O", 0.8272, 0.7294, 0.8556], ["O", 0.7044, 0.5612, 0.9167], ["O", 0.7186, 0.4578, 0.7894], ["Tb", 0.6638, 0.1654, 0.9323], ["O", 0.4003, 0.2703, 0.6885], ["O", 0.7235, 0.002, 0.7492], ["O", 0.3308, 0.4725, 0.6847], ["O", 0.3021, 0.6474, 0.8007], ["Ti", 0.6132, 0.9657, 0.6634], ["O", 0.1748, 0.3299, 0.6422], ["Tb", 0.2977, 0.0123, 0.6619], ["O", 0.5122, 0.829, 0.6884], ["Ti", 0.3352, 0.8139, 0.7158], ["Ti", 0.0537, 0.6459, 0.7621], ["O", 0.4887, 0.002, 0.6418], ["O", 0.5029, 0.0979, 0.7517], ["O", 0.0955, 0.3775, 0.8356], ["Ti", 0.3393, 0.1223, 0.8846], ["O", 0.9876, 0.0017, 0.6397], ["O", 0.0044, 0.0293, 0.9594], ["O", 0.7649, 0.0697, 0.6892], ["Ti", 0.4781, 0.1874, 0.7193], ["O", 0.8871, 0.0403, 0.9112], ["O", 0.6874, 0.3559, 0.6392], ["O", 0.0755, 0.329, 0.9139], ["O", 0.0208, 0.5334, 0.7956], ["O", 0.5004, 0.4949, 0.6404], ["O", 0.2238, 0.6644, 0.6927], ["O", 0.0561, 0.6353, 0.8481], ["O", 0.8179, 0.172, 0.6406], ["O", 0.7868, 0.3764, 0.9072], ["O", 0.2863, 0.6239, 0.8567], ["O", 0.6488, 0.854, 0.6402], ["Tb", 0.4978, 0.6985, 0.9318], ["O", 0.492, 0.5613, 0.7679], ["Tb", 0.4629, 0.8033, 0.8341], ["O", 0.5861, 0.8361, 0.7911], ["O", 0.144, 0.3341, 0.9627], ["Tb", 0.8446, 0.5593, 0.8289], ["Tb", 0.1905, 0.746, 0.8849], ["O", 0.6868, 0.8181, 0.9593], ["Ti", 0.5642, 0.9979, 0.7723], ["O", 0.4648, 0.5255, 0.898], ["Tb", 0.2406, 0.4227, 0.8805], ["Ti", 0.8573, 0.5366, 0.932], ["Ti", 0.9887, 0.1715, 0.9397], ["Tb", 0.3856, 0.4044, 0.7287], ["O", 0.1877, 0.8704, 0.9619], ["O", 0.2831, 0.158, 0.7354], ["O", 0.9921, 0.2905, 0.7586], ["Ti", 0.3555, 0.3489, 0.659], ["O", 0.0259, 0.4912, 0.6438], ["O", 0.8479, 0.8628, 0.7453], ["O", 0.2547, 0.0641, 0.848], ["O", 0.8446, 0.1734, 0.9592], ["O", 0.5675, 0.6508, 0.8451], ["O", 0.9472, 0.7163, 0.7639], ["Ti", 0.3995, 0.0616, 0.8315], ["Tb", 0.9826, 0.1664, 0.6675], ["Ti", 0.147, 0.5564, 0.8282], ["O", 0.0931, 0.9108, 0.6892], ["O", 0.3178, 0.1882, 0.6367], ["Ti", 0.8159, 0.9709, 0.7165], ["O", 0.1974, 0.8015, 0.742], ["O", 0.4807, 0.0147, 0.9605], ["Ti", 0.1492, 0.4903, 0.9424], ["O", 0.5557, 0.3528, 0.7444], ["O", 0.3056, 0.6319, 0.9621], ["O", 0.4449, 0.8141, 0.7461], ["O", 0.9786, 0.5147, 0.7341], ["O", 0.7248, 0.1448, 0.8854], ["Tb", 0.8578, 0.8281, 0.9332], ["O", 0.3787, 0.9863, 0.7025], ["Tb", 0.8065, 0.3358, 0.6694], ["O", 0.8616, 0.667, 0.9614], ["O", 0.8837, 0.0469, 0.8012], ["O", 0.2433, 0.5947, 0.9102], ["Tb", 0.5794, 0.6695, 0.6751]]}, "structure_after_r2scan": {"lattice_angstrom": [[9.567, 5.524, 0.0], [-9.567, 5.524, 0.0], [0.0, 0.0, 46.684]], "sites_fractional": [["Ga", 0.0019, 0.4981, 0.6046], ["Ga", 0.1663, 0.8341, 0.601], ["Ga", 0.9971, 0.9993, 0.5973], ["Ga", 0.1646, 0.3302, 0.6014], ["Ga", 0.3308, 0.662, 0.6018], ["Ga", 0.3317, 0.1698, 0.597], ["Ga", 0.5003, 0.4985, 0.5997], ["Ga", 0.6642, 0.8322, 0.6022], ["Ga", 0.5028, 0.0001, 0.5997], ["Ga", 0.6682, 0.3354, 0.6018], ["Ga", 0.8372, 0.6666, 0.6017], ["Ga", 0.831, 0.1663, 0.6025], ["N", 0.1655, 0.6659, 0.5886], ["N", 0.3346, 0.0006, 0.5873], ["N", 0.1627, 0.1665, 0.5854], ["N", 0.3321, 0.4966, 0.5873], ["N", 0.4972, 0.8289, 0.5877], ["N", 0.5031, 0.3351, 0.5861], ["N", 0.6687, 0.6677, 0.5884], ["N", 0.8276, 0.9988, 0.5873], ["N", 0.6678, 0.1679, 0.5871], ["N", 0.8389, 0.502, 0.5883], ["N", 0.0002, 0.8328, 0.5864], ["N", 0.999, 0.3321, 0.5884], ["Ga", 0.1658, 0.6657, 0.5463], ["Ga", 0.3334, 0.9994, 0.5452], ["Ga", 0.1659, 0.1675, 0.5443], ["Ga", 0.3328, 0.4993, 0.5455], ["Ga", 0.4995, 0.8322, 0.5457], ["Ga", 0.5017, 0.3343, 0.5448], ["Ga", 0.6676, 0.6673, 0.5459], ["Ga", 0.8315, 0.0002, 0.5455], ["Ga", 0.6674, 0.1675, 0.5456], ["Ga", 0.835, 0.5005, 0.5463], ["Ga", 0.9999, 0.8324, 0.545], ["Ga", 0.9996, 0.3334, 0.5463], ["N", 0.0, 0.5, 0.5317], ["N", 0.1667, 0.8333, 0.5317], ["N", 0.0, 0.0, 0.5317], ["N", 0.1667, 0.3333, 0.5317], ["N", 0.3333, 0.6667, 0.5317], ["N", 0.3333, 0.1667, 0.5317], ["N", 0.5, 0.5, 0.5317], ["N", 0.6667, 0.8333, 0.5317], ["N", 0.5, 0.0, 0.5317], ["N", 0.6667, 0.3333, 0.5317], ["N", 0.8333, 0.6667, 0.5317], ["N", 0.8333, 0.1667, 0.5317], ["Ga", 0.0, 0.5, 0.4897], ["Ga", 0.1667, 0.8333, 0.4897], ["Ga", 0.0, 0.0, 0.4897], ["Ga", 0.1667, 0.3333, 0.4897], ["Ga", 0.3333, 0.6667, 0.4897], ["Ga", 0.3333, 0.1667, 0.4897], ["Ga", 0.5, 0.5, 0.4897], ["Ga", 0.6667, 0.8333, 0.4897], ["Ga", 0.5, 0.0, 0.4897], ["Ga", 0.6667, 0.3333, 0.4897], ["Ga", 0.8333, 0.6667, 0.4897], ["Ga", 0.8333, 0.1667, 0.4897], ["N", 0.1667, 0.6667, 0.476], ["N", 0.3333, 1.0, 0.476], ["N", 0.1667, 0.1667, 0.476], ["N", 0.3333, 0.5, 0.476], ["N", 0.5, 0.8333, 0.476], ["N", 0.5, 0.3333, 0.476], ["N", 0.6667, 0.6667, 0.476], ["N", 0.8333, 1.0, 0.476], ["N", 0.6667, 0.1667, 0.476], ["N", 0.8333, 0.5, 0.476], ["N", 0.0, 0.8333, 0.476], ["N", 1.0, 0.3333, 0.476], ["Ga", 0.1667, 0.6667, 0.4341], ["Ga", 0.3333, 1.0, 0.4341], ["Ga", 0.1667, 0.1667, 0.4341], ["Ga", 0.3333, 0.5, 0.4341], ["Ga", 0.5, 0.8333, 0.4341], ["Ga", 0.5, 0.3333, 0.4341], ["Ga", 0.6667, 0.6667, 0.4341], ["Ga", 0.8333, 1.0, 0.4341], ["Ga", 0.6667, 0.1667, 0.4341], ["Ga", 0.8333, 0.5, 0.4341], ["Ga", 0.0, 0.8333, 0.4341], ["Ga", 1.0, 0.3333, 0.4341], ["N", 0.0, 0.5, 0.4204], ["N", 0.1667, 0.8333, 0.4204], ["N", 0.0, 0.0, 0.4204], ["N", 0.1667, 0.3333, 0.4204], ["N", 0.3333, 0.6667, 0.4204], ["N", 0.3333, 0.1667, 0.4204], ["N", 0.5, 0.5, 0.4204], ["N", 0.6667, 0.8333, 0.4204], ["N", 0.5, 0.0, 0.4204], ["N", 0.6667, 0.3333, 0.4204], ["N", 0.8333, 0.6667, 0.4204], ["N", 0.8333, 0.1667, 0.4204], ["Ga", 0.0, 0.5, 0.3785], ["Ga", 0.1667, 0.8333, 0.3785], ["Ga", 0.0, 0.0, 0.3785], ["Ga", 0.1667, 0.3333, 0.3785], ["Ga", 0.3333, 0.6667, 0.3785], ["Ga", 0.3333, 0.1667, 0.3785], ["Ga", 0.5, 0.5, 0.3785], ["Ga", 0.6667, 0.8333, 0.3785], ["Ga", 0.5, 0.0, 0.3785], ["Ga", 0.6667, 0.3333, 0.3785], ["Ga", 0.8333, 0.6667, 0.3785], ["Ga", 0.8333, 0.1667, 0.3785], ["N", 0.1667, 0.6667, 0.3648], ["N", 0.3333, 1.0, 0.3648], ["N", 0.1667, 0.1667, 0.3648], ["N", 0.3333, 0.5, 0.3648], ["N", 0.5, 0.8333, 0.3648], ["N", 0.5, 0.3333, 0.3648], ["N", 0.6667, 0.6667, 0.3648], ["N", 0.8333, 1.0, 0.3648], ["N", 0.6667, 0.1667, 0.3648], ["N", 0.8333, 0.5, 0.3648], ["N", 0.0, 0.8333, 0.3648], ["N", 1.0, 0.3333, 0.3648], ["H", 0.3333, 1.0, 0.3429], ["H", 0.1667, 0.1667, 0.3429], ["H", 0.3333, 0.5, 0.3429], ["H", 0.5, 0.8333, 0.3429], ["H", 0.6667, 0.6667, 0.3429], ["H", 0.6667, 0.1667, 0.3429], ["H", 0.8333, 0.5, 0.3429], ["H", 0.0, 0.8333, 0.3429], ["H", 1.0, 0.3333, 0.3429], ["Ga", 0.9983, 0.4995, 0.9997], ["Ga", 0.1665, 0.8356, 0.0005], ["Ga", 0.003, 0.0034, 0.0], ["Ga", 0.1684, 0.335, 0.0024], ["Ga", 0.3302, 0.6633, 0.0011], ["Ga", 0.3345, 0.1688, 0.0004], ["Ga", 0.4996, 0.5031, 0.999], ["Ga", 0.6709, 0.8309, 0.9986], ["Ga", 0.4972, 0.9992, 0.0003], ["Ga", 0.6669, 0.3356, 0.9981], ["Ga", 0.8362, 0.6645, 0.9999], ["Ga", 0.8353, 0.1674, 0.0008], ["N", 0.1643, 0.667, 0.0135], ["N", 0.3341, 0.0022, 0.0147], ["N", 0.1683, 0.1677, 0.0141], ["N", 0.3343, 0.5002, 0.015], ["N", 0.5016, 0.8323, 0.0123], ["N", 0.5015, 0.336, 0.013], ["N", 0.6693, 0.6653, 0.0136], ["N", 0.8338, 0.0001, 0.0135], ["N", 0.6671, 0.1673, 0.0126], ["N", 0.8334, 0.4975, 0.0137], ["N", 0.0001, 0.836, 0.0136], ["N", 0.9994, 0.3347, 0.0143], ["Ga", 0.166, 0.6666, 0.0555], ["Ga", 0.3335, 0.0005, 0.0559], ["Ga", 0.167, 0.1664, 0.0558], ["Ga", 0.3342, 0.5, 0.0561], ["Ga", 0.5008, 0.8334, 0.055], ["Ga", 0.5006, 0.3342, 0.0549], ["Ga", 0.667, 0.6662, 0.0551], ["Ga", 0.8332, 0.9996, 0.0553], ["Ga", 0.6667, 0.1673, 0.055], ["Ga", 0.8331, 0.4994, 0.0554], ["Ga", 0.9998, 0.8337, 0.0554], ["Ga", 0.9997, 0.3339, 0.0559], ["N", 0.0, 0.5, 0.0693], ["N", 0.1667, 0.8333, 0.0693], ["N", 0.0, 0.0, 0.0693], ["N", 0.1667, 0.3333, 0.0693], ["N", 0.3333, 0.6667, 0.0693], ["N", 0.3333, 0.1667, 0.0693], ["N", 0.5, 0.5, 0.0693], ["N", 0.6667, 0.8333, 0.0693], ["N", 0.5, 0.0, 0.0693], ["N", 0.6667, 0.3333, 0.0693], ["N", 0.8333, 0.6667, 0.0693], ["N", 0.8333, 0.1667, 0.0693], ["Ga", 0.0, 0.5, 0.1113], ["Ga", 0.1667, 0.8333, 0.1113], ["Ga", 0.0, 0.0, 0.1113], ["Ga", 0.1667, 0.3333, 0.1113], ["Ga", 0.3333, 0.6667, 0.1113], ["Ga", 0.3333, 0.1667, 0.1113], ["Ga", 0.5, 0.5, 0.1113], ["Ga", 0.6667, 0.8333, 0.1113], ["Ga", 0.5, 0.0, 0.1113], ["Ga", 0.6667, 0.3333, 0.1113], ["Ga", 0.8333, 0.6667, 0.1113], ["Ga", 0.8333, 0.1667, 0.1113], ["N", 0.1667, 0.6667, 0.125], ["N", 0.3333, 1.0, 0.125], ["N", 0.1667, 0.1667, 0.125], ["N", 0.3333, 0.5, 0.125], ["N", 0.5, 0.8333, 0.125], ["N", 0.5, 0.3333, 0.125], ["N", 0.6667, 0.6667, 0.125], ["N", 0.8333, 1.0, 0.125], ["N", 0.6667, 0.1667, 0.125], ["N", 0.8333, 0.5, 0.125], ["N", 0.0, 0.8333, 0.125], ["N", 1.0, 0.3333, 0.125], ["Ga", 0.1667, 0.6667, 0.1669], ["Ga", 0.3333, 1.0, 0.1669], ["Ga", 0.1667, 0.1667, 0.1669], ["Ga", 0.3333, 0.5, 0.1669], ["Ga", 0.5, 0.8333, 0.1669], ["Ga", 0.5, 0.3333, 0.1669], ["Ga", 0.6667, 0.6667, 0.1669], ["Ga", 0.8333, 1.0, 0.1669], ["Ga", 0.6667, 0.1667, 0.1669], ["Ga", 0.8333, 0.5, 0.1669], ["Ga", 0.0, 0.8333, 0.1669], ["Ga", 1.0, 0.3333, 0.1669], ["N", 0.0, 0.5, 0.1806], ["N", 0.1667, 0.8333, 0.1806], ["N", 0.0, 0.0, 0.1806], ["N", 0.1667, 0.3333, 0.1806], ["N", 0.3333, 0.6667, 0.1806], ["N", 0.3333, 0.1667, 0.1806], ["N", 0.5, 0.5, 0.1806], ["N", 0.6667, 0.8333, 0.1806], ["N", 0.5, 0.0, 0.1806], ["N", 0.6667, 0.3333, 0.1806], ["N", 0.8333, 0.6667, 0.1806], ["N", 0.8333, 0.1667, 0.1806], ["Ga", 0.0, 0.5, 0.2225], ["Ga", 0.1667, 0.8333, 0.2225], ["Ga", 0.0, 0.0, 0.2225], ["Ga", 0.1667, 0.3333, 0.2225], ["Ga", 0.3333, 0.6667, 0.2225], ["Ga", 0.3333, 0.1667, 0.2225], ["Ga", 0.5, 0.5, 0.2225], ["Ga", 0.6667, 0.8333, 0.2225], ["Ga", 0.5, 0.0, 0.2225], ["Ga", 0.6667, 0.3333, 0.2225], ["Ga", 0.8333, 0.6667, 0.2225], ["Ga", 0.8333, 0.1667, 0.2225], ["N", 0.1667, 0.6667, 0.2362], ["N", 0.3333, 1.0, 0.2362], ["N", 0.1667, 0.1667, 0.2362], ["N", 0.3333, 0.5, 0.2362], ["N", 0.5, 0.8333, 0.2362], ["N", 0.5, 0.3333, 0.2362], ["N", 0.6667, 0.6667, 0.2362], ["N", 0.8333, 1.0, 0.2362], ["N", 0.6667, 0.1667, 0.2362], ["N", 0.8333, 0.5, 0.2362], ["N", 0.0, 0.8333, 0.2362], ["N", 1.0, 0.3333, 0.2362], ["H", 0.3333, 1.0, 0.2581], ["H", 0.1667, 0.1667, 0.2581], ["H", 0.3333, 0.5, 0.2581], ["H", 0.5, 0.8333, 0.2581], ["H", 0.6667, 0.6667, 0.2581], ["H", 0.6667, 0.1667, 0.2581], ["H", 0.8333, 0.5, 0.2581], ["H", 0.0, 0.8333, 0.2581], ["H", 1.0, 0.3333, 0.2581], ["Tb", 0.721, 0.5768, 0.7565], ["Ti", 0.7817, 0.8791, 0.7784], ["O", 0.7022, 0.9228, 0.851], ["O", 0.8541, 0.6922, 0.6415], ["O", 0.8682, 0.8358, 0.6882], ["O", 0.0005, 0.4909, 0.9586], ["O", 0.2465, 0.9451, 0.9058], ["O", 0.0097, 0.3342, 0.6935], ["O", 0.6911, 0.4609, 0.8631], ["O", 0.5868, 0.1594, 0.6904], ["O", 0.6735, 0.3444, 0.9585], ["Ti", 0.3284, 0.011, 0.9435], ["O", 0.3882, 0.8911, 0.8564], ["Ti", 0.4019, 0.6298, 0.7678], ["O", 0.2557, 0.4938, 0.7447], ["O", 0.3403, 0.1696, 0.9603], ["Ti", 0.6541, 0.595, 0.8803], ["O", 0.0091, 0.0812, 0.7182], ["O", 0.3041, 0.6228, 0.6405], ["O", 0.5694, 0.9105, 0.9136], ["O", 0.824, 0.3369, 0.8393], ["O", 0.4808, 0.1605, 0.9145], ["Tb", 0.1406, 0.9649, 0.7281], ["O", 0.162, 0.8615, 0.6402], ["O", 0.6191, 0.5658, 0.7111], ["Ti", 0.7663, 0.8005, 0.8356], ["O", 0.52, 0.1738, 0.8588], ["Tb", 0.5055, 0.3663, 0.9315], ["Ti", 0.0078, 0.8671, 0.6576], ["O", 0.6975, 0.7753, 0.8988], ["Ti", 0.0609, 0.3872, 0.7324], ["Ti", 0.1804, 0.5078, 0.6653], ["Ti", 0.6027, 0.2491, 0.779], ["O", 0.4572, 0.1768, 0.8012], ["O", 0.7638, 0.7229, 0.7997], ["Ti", 0.7167, 0.9654, 0.8903], ["O", 0.4459, 0.9278, 0.8021], ["O", 0.3019, 0.2385, 0.8933], ["Tb", 0.9151, 0.2376, 0.8053], ["Ti", 0.7138, 0.2944, 0.87], ["O", 0.6968, 0.1471, 0.7887], ["O", 0.4865, 0.5094, 0.96], ["O", 0.0062, 0.6454, 0.9105], ["O", 0.8546, 0.736, 0.8562], ["O", 0.7234, 0.5706, 0.9166], ["O", 0.7122, 0.4271, 0.791], ["Tb", 0.6675, 0.1574, 0.9321], ["O", 0.42, 0.2733, 0.6862], ["O", 0.7322, 0.9693, 0.7493], ["O", 0.2967, 0.4299, 0.6864], ["O", 0.3109, 0.6191, 0.801], ["Ti", 0.6128, 0.9482, 0.6647], ["O", 0.1681, 0.3223, 0.6418], ["Tb", 0.3603, 0.0514, 0.6624], ["O", 0.4824, 0.8431, 0.6894], ["Ti", 0.3232, 0.792, 0.7154], ["Ti", 0.0575, 0.6186, 0.7658], ["O", 0.5076, 0.997, 0.6394], ["O", 0.5165, 0.0741, 0.7499], ["O", 0.1001, 0.3542, 0.8386], ["Ti", 0.3455, 0.1097, 0.8838], ["O", 0.984, 0.9924, 0.6368], ["O", 0.0045, 0.0242, 0.9601], ["O", 0.7716, 0.0184, 0.6893], ["Ti", 0.4845, 0.1669, 0.7211], ["O", 0.8863, 0.0354, 0.912], ["O", 0.6813, 0.3465, 0.64], ["O", 0.075, 0.3224, 0.9145], ["O", 0.0314, 0.4893, 0.796], ["O", 0.5002, 0.4936, 0.6401], ["O", 0.2088, 0.6343, 0.6952], ["O", 0.0733, 0.6257, 0.8458], ["O", 0.8227, 0.1572, 0.6425], ["O", 0.7828, 0.3686, 0.9075], ["O", 0.2968, 0.6061, 0.8568], ["O", 0.6454, 0.8255, 0.6428], ["Tb", 0.4962, 0.687, 0.9309], ["O", 0.5064, 0.5475, 0.7643], ["Tb", 0.476, 0.7797, 0.8337], ["O", 0.5873, 0.8094, 0.7893], ["O", 0.1459, 0.3305, 0.9631], ["Tb", 0.8588, 0.5564, 0.8266], ["Tb", 0.2052, 0.7333, 0.8839], ["O", 0.6851, 0.8117, 0.9597], ["Ti", 0.5663, 0.9645, 0.7724], ["O", 0.4752, 0.5128, 0.8974], ["Tb", 0.2413, 0.4039, 0.8811], ["Ti", 0.8662, 0.532, 0.9318], ["Ti", 0.9892, 0.1659, 0.9405], ["Tb", 0.4039, 0.4, 0.7254], ["O", 0.1903, 0.8686, 0.962], ["O", 0.3163, 0.1648, 0.7356], ["O", 0.9878, 0.2655, 0.7594], ["Ti", 0.3559, 0.3454, 0.6587], ["O", 0.0142, 0.4757, 0.6445], ["O", 0.8623, 0.8294, 0.747], ["O", 0.2596, 0.0334, 0.8473], ["O", 0.8467, 0.1691, 0.96], ["O", 0.5936, 0.656, 0.846], ["O", 0.942, 0.666, 0.7786], ["Ti", 0.409, 0.0392, 0.8317], ["Tb", 0.9979, 0.1453, 0.6707], ["Ti", 0.1561, 0.5327, 0.8285], ["O", 0.1378, 0.0033, 0.6817], ["O", 0.3195, 0.1899, 0.6355], ["Ti", 0.8356, 0.9447, 0.7187], ["O", 0.1794, 0.7759, 0.7436], ["O", 0.4829, 0.0106, 0.9608], ["Ti", 0.1519, 0.4844, 0.9426], ["O", 0.5878, 0.3348, 0.7417], ["O", 0.3065, 0.627, 0.9624], ["O", 0.4318, 0.7888, 0.7466], ["O", 0.972, 0.4903, 0.7375], ["O", 0.7276, 0.1401, 0.8854], ["Tb", 0.854, 0.8208, 0.9339], ["O", 0.3266, 0.9595, 0.7063], ["Tb", 0.7995, 0.3096, 0.6693], ["O", 0.8722, 0.6643, 0.9616], ["O", 0.8764, 0.0037, 0.8053], ["O", 0.258, 0.5847, 0.9103], ["Tb", 0.6721, 0.657, 0.669]]}, "definitions": "The barrier for holes is the channel's valence edge less the insulator's, and that for electrons is the insulator's conduction edge less the channel's. By our own rule, the glass's valence edge passes over one filled level for every 20 anions, which in oxides usually puts it 0.2 to 0.7 eV under the highest, and with nitrogen can put it further. Its conduction edge passes over up to as many empty levels that are spread over fewer than ten atoms.", "run_times": ["r²SCAN and HSE06 on the channel's crystal in our DFT code (4 atoms): 11 s on 16 vCPUs (Intel Xeon).", "melt, quench and vibrations of the glass with PET-MAD, 6 runs (98 atoms): 2,085 to 2,365 s each on 4 vCPUs (AMD EPYC).", "r²SCAN relaxation of the glass in our DFT code, 6 runs (98 atoms): 110 to 521 s each on 16 vCPUs (AMD EPYC, Intel Xeon).", "levels of the glass in our DFT code, once with HSE06 and twice with dielectric-dependent PBE0, 6 runs (98 atoms): 219 to 518 s each on 16 vCPUs (AMD EPYC, Intel Xeon).", "melt and quench of the insulator on the channel with PET-MAD, 10 runs (289 atoms): 885 to 2,117 s each on 16 vCPUs (AMD EPYC, Intel Xeon).", "r²SCAN relaxation of the stack in our DFT code, 10 runs (379 atoms): 590 to 1,278 s each on 16 vCPUs (AMD EPYC, Intel Xeon)."]}